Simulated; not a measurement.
{"formula": "MgRu2O6", "space_group": "P-31m", "property": "Bader charges", "method": {"name": "r²SCAN, with Bader's analysis of the density", "program": "our DFT code", "known_error": "In our tests on over 100 crystals, our DFT code's and VASP's mean charges of an element differed by 0.01 e in the median, and by about 0.3 e at most, in perchlorates, where our DFT code's match a calculation with all the electrons."}, "notes": ["A Bader charge is not an oxidation state: in a salt it's usually smaller, and in an alloy it also counts how the atoms share the space.", "Our own script averages the atoms' charges, and gives any maximum of the density on a bond between two like atoms of a non-metal or metalloid to those atoms.", "The remaining notes are on the crystal's structure and ground state.", "r²SCAN can choose the wrong magnetic order, or give one to a crystal that really has none."], "caution": "The crystal's structure or ground state is in some doubt; see the notes after the results.", "values": {"mean_charges_e": {"Mg": 1.78, "Ru": 2.13, "O": -1.01}, "mean_basin_volumes_Å3": {"Mg": 5.0, "Ru": 9.7, "O": 12.3}}, "structure": {"cell": {"a": 5.033, "c": 4.483}, "sites": [["Mg", "1a", 0, 0, 0], ["Ru", "2d", "1/3", "2/3", 0.5], ["O", "6k", 0.3513, 0, 0.2651]], "relaxed_in": "r²SCAN", "starting_structure": "a guess, made by putting other elements into another crystal's structure, and relaxing or resizing it with learned potentials"}, "ground_state": {"method": "r²SCAN", "program": "our DFT code", "energy_above_hull_meV_per_atom": 50, "magnetic_order": "antiferromagnetic"}, "notes_on_the_results": {"notes": ["The remaining notes are on the crystal's structure and ground state.", "The crystal lies 50 meV per atom above another structure of this formula, one from OQMD in space group P4_2/mnm.", "Without a U, the gap in r²SCAN of a compound with moments on an open d shell can be several times too narrow.", "The ground state leaves out spin–orbit coupling, which is strong on Ru, and can change or remove the moments, and with them the order and any gap."]}, "run_times": {"this_property": ["Our DFT code, r²SCAN single point with Bader charges (18 atoms, 324 k-points, spin-polarised): 16 s on 16 vCPUs (AMD EPYC)."]}}